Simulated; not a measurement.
{"formula": "CsCdBr2F", "space_group": "P4/mmm", "property": "effective masses", "method": {"name": "r²SCAN+rVV10 without spin–orbit coupling or phonons, as the bare bands' conductivity masses, averaged over each edge's carriers at 300 K", "program": "The DFT code and BoltzTraP2 26.3.1", "known_error": "In our tests against HSE06 with spin–orbit coupling, r²SCAN's mean masses were 8% off for the electrons of 12 semiconductors and 13% off for the holes of nine, which were mostly too light."}, "notes": ["A carrier's mass is the harmonic mean over directions.", "The distance to the next band is the least at one k-point, among the states within 0.1 eV of the edge.", "The remaining notes are on the crystal's structure and ground state.", "The gap of a halide in r²SCAN+rVV10 is typically 25 to 35% too narrow, by our tests."], "structure": {"cell": {"a": 5.622, "c": 4.39}, "sites": [["Cs", "1a", 0, 0, 0], ["Cd", "1d", 0.5, 0.5, 0.5], ["Br", "2e", 0, 0.5, 0.5], ["F", "1c", 0.5, 0.5, 0]], "relaxed_in": "r²SCAN+rVV10", "starting_structure": "a calculated one from the Alexandria database"}, "values": {"electron_mass_mₑ": 0.28, "electron_masses_by_direction_mₑ": {"in the ab plane": 0.24, "along c": 0.41}, "electron_density_of_states_mass_mₑ": 0.29, "effective_density_of_conduction_states_at_300_K_per_cm3": 3.9e+18, "conduction_bottom_at": "Γ", "distance_to_the_next_conduction_band_eV": 3.38, "hole_mass_mₑ": 0.68, "hole_masses_by_direction_mₑ": {"in the ab plane": 0.46, "along c": 30}, "hole_density_of_states_mass_mₑ": 1.5, "effective_density_of_valence_states_at_300_K_per_cm3": 4.5e+19, "valence_top_at": "A", "distance_to_the_next_valence_band_eV": 0.21}, "ground_state": {"method": "r²SCAN+rVV10", "program": "dft", "energy_above_hull_meV_per_atom": 58, "magnetic_order": "none"}, "run_times": {"this_property": ["r²SCAN+rVV10 single point with band energies, 3 runs (5 atoms, 72 k-points): from 8 s (bands at 48 k-points) to 11 s (bands at 127 k-points) on 4 vCPUs (Intel Xeon), summing to 30 s.", "r²SCAN+rVV10 single point with band energies, 3 runs (5 atoms, 72 k-points): from 6 s (bands at 238 k-points) to 11 s (bands at 320 k-points) on 16 vCPUs (Intel Xeon), summing to 25 s.", "BoltzTraP2, band interpolation and Boltzmann transport (5 atoms, 5 bands, 513 irreducible k-points): 18 s on 4 vCPUs (Intel Xeon).", "Together these used 9.9 vCPU-minutes."]}}